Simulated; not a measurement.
{"formula": "CuGaTe2", "space_group": "I-42d", "property": "core-level shift in X-ray photoemission", "of": {"line": "Te 3d", "reference": "NiTe₂, in space group 164"}, "method": {"name": "r²SCAN without spin–orbit coupling, with a core electron taken out of one atom in a supercell of 64 atoms, and the valence electrons relaxed (ΔSCF). Our own script subtracts the reference crystal's result", "program": "VASP 6.6.1, with our DFT code and pydefect 0.10.1 for a charged supercell's images", "known_error": "In our tests on 31 lines of mostly covalent crystals with a gap and no oxygen or halogen, it missed the measured shifts by 0.3 eV on average, usually too high, and by about 0.9 in diamond, AlN and ZnS, while in ionic oxides most shifts were about 1 eV too high."}, "notes": ["The hole leaves the supercell charged. The screening part includes a correction of +0.15 eV for its periodic images, with the electrons' permittivity of 11.5 that our DFT code gives in r²SCAN.", "Counted from the valence band's top, as the known error's measurements of such crystals are too, a shift tells as much of that top as of the atom's charge. Counted from the Fermi level, as most spectra are, the line would lie higher by up to that top's real distance from the conduction band. The top is r²SCAN's, whose error differs between kinds of state, so a small shift between two crystals with unlike tops may be the functional's.", "If the valence band's top is mainly of the p states of Te, spin–orbit coupling would raise it, and the shift with it, by tenths of an eV.", "A positive shift is a higher binding energy than the reference's. The initial-state part is from the level's depth in the ground state, and the screening part is positive where the hole is screened less well than in the reference. Satellites, vibrations and surfaces are left out.", "The level's depth is from the crystal's own cell, and the screening part from two runs of the supercell with the same settings, with the hole and without. There the hole's atom is a species of its own, and the others may have softer PAW files.", "The reference was calculated at its measured structure.", "The remaining notes are on the crystal's structure and ground state.", "r²SCAN+rVV10 puts Cu's and Ag's filled d levels too high, so such a compound's gap is typically 0.6 to 1.1 eV too narrow, and can close.", "With spin–orbit coupling a gap in r²SCAN+rVV10 is usually too narrow, so it needn't be nearer the real one than the gap without."], "caution": "The crystal's structure or ground state is in some doubt; see the notes after the results.", "structure": {"cell": {"a": 5.998, "c": 11.964}, "sites": [["Cu", "4a", 0, 0, 0], ["Ga", "4b", 0, 0, 0.5], ["Te", "8d", 0.2383, 0.25, 0.125]], "relaxed_in": "r²SCAN+rVV10", "starting_structure": "a calculated one from the Materials Project"}, "values": {"binding_energy_from_the_valence_band_top_eV": 573.08, "binding_energy_shift_eV": 0.46, "initial_state_part_eV": -0.36, "screening_part_eV": 0.82, "counted_from": "the valence band's top", "reference_counted_from": "the Fermi level"}, "ground_state": {"method": "r²SCAN+rVV10", "program": "our DFT code", "energy_above_hull_meV_per_atom": 0, "magnetic_order": "none"}, "notes_on_the_results": {"notes": ["The remaining notes are on the crystal's structure and ground state.", "Learned potentials relaxed some other structures of this formula and put them higher, and DFT didn't calculate them, so one may still be lower."]}, "run_times": {"this_property": ["Our DFT code, r²SCAN DFPT permittivity and Born charges with their ground state (8 atoms, 147 k-points, 147-point k-mesh for the density and further k-points of its own for the field's response): 58 s on 16 vCPUs (Intel Xeon).", "pydefect, image-charge correction: 2 s on 4 vCPUs (AMD EPYC).", "Its runs, timed or not, include those on its reference."]}}